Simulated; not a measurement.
{"formula": "CaHgSi", "space_group": "Cmcm", "property": "plasma frequency and Fermi velocity", "method": {"name": "r²SCAN", "program": "The DFT code and BoltzTraP2 26.3.1", "known_error": "In our tests on 28 metals, its plasma frequencies missed the measured ones by 13% in the median and were mostly too high, most of all in the magnets Fe and FeSn, at 1.7 and 2.6 times the measured."}, "notes": ["BoltzTraP2 interpolated the bands from 264 irreducible k-points. The sums over the Fermi surface are at 300 K, without spin–orbit coupling. The plasma frequency is Drude's, unscreened. All electrons are taken to have one mean free path λ, which isn't calculated. Correlations that make electrons heavier are left out."], "caution": "The crystal's structure or ground state is in some doubt; see the notes after the results.", "values": {"plasma_frequency_eV": 4.71, "rms_fermi_velocity_1e5_m_per_s": 7.8, "resistivity_times_mean_free_path_1e-16_ohm_m2": 18.6, "lowest_plasma_frequency_eV": 3.21, "highest_plasma_frequency_eV": 5.84, "resistivity_times_mean_free_path_along_best_axis_1e-16_ohm_m2": 12.6, "resistivity_times_mean_free_path_along_worst_axis_1e-16_ohm_m2": 36.5}, "structure": {"cell": {"a": 4.409, "b": 16.4, "c": 3.858}, "sites": [["Ca", "4c", 0, 0.0989, 0.25], ["Hg", "4c", 0, 0.288, 0.25], ["Si", "4c", 0, 0.4576, 0.25]], "relaxed_in": "r²SCAN", "starting_structure": "a calculated one from the Alexandria database"}, "ground_state": {"method": "r²SCAN", "program": "dft", "energy_above_hull_meV_per_atom": 15, "magnetic_order": "none"}, "notes_on_the_results": {"notes": ["The plasma frequency is 5.84 eV along c, 4.71 along a and 3.21 along b, with a root mean square of 4.71. On their own k-mesh, these sums have 0.32 states per eV and atom at the Fermi level.", "The resistivity times λ is 12.6 × 10⁻¹⁶ Ω m² along c, 18.2 along a and 36.5 along b, with a harmonic mean of 18.6.", "The remaining notes are on the crystal's structure and ground state.", "Learned potentials relaxed some other structures of this formula and put them higher, and DFT didn't calculate them, so one may still be lower."]}, "run_times": {"this_property": ["r²SCAN single point with band energies (6 atoms, 320 k-points, bands at 102 k-points): 29 s on 4 vCPUs (Intel Xeon).", "r²SCAN single point with band energies, 2 runs (6 atoms, 320 k-points): 7 s (bands at 264 k-points) and 10 s (bands at 320 k-points) on 16 vCPUs (Intel Xeon).", "BoltzTraP2, band interpolation and Boltzmann transport, 2 runs (6 atoms, 4 bands): 10 s (102 irreducible k-points) and 12 s (264 irreducible k-points) on 4 vCPUs (AMD EPYC).", "Together these used 7.9 vCPU-minutes."]}}